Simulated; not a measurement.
{"material": "amorphous SiO₂/largely crystalline HfO₂ with an oxide layer of 50% Nd and 50% P", "family": "dipole layers between amorphous silica and largely crystalline hafnia", "design": {"dopant": "Nd", "codopant": "P", "share": 50}, "added_cations_1e14_per_cm2": {"Nd": 3.63, "P": 3.63}, "method": "Learned potentials made this structure. NEP89 quenched the two films, and PET-MAD relaxed them, and then, with every mass set to 25 u, melted the middle of the stack at 5000 K, held it at 3200 K for 4.5 ps, cooled it to 1400 K in 9 ps and then to 100 K, and relaxed it. r²SCAN in our DFT code at 500 eV (PAW, Γ point, dipole correction) then relaxed it for up to 12 steps, towards 0.12 eV/Å. Atoms tagged 0 stayed where the potentials put them, and those tagged 2 moved as one body. The undoped stacks' and crystalline oxides' values were calculated beforehand in our DFT code, with the same PAW files. A threshold shift is the vacuum step of a blank, which is the same stack with a layer of HfO₂, less this stack's. The learned potential is poor for open 4f shells, so it melted La in place of Nd, and only the DFT relaxation tells the two apart. There Nd is trivalent, with its 4f electrons held in the core, so their levels are left out of the gap. In trials with P alone, no chain of bonds joined the silica to the hafnia in 3 of 16 cells. The shift of such a cell is that of two separate faces with the oxide between them, and not of a bonded gate stack.", "check_against_measurements": "This method missed its check: for six elements, differences between mean shifts were 0.32 V off, where 0.25 was allowed and predicting no change gives 0.44. That supports a large change's direction, and not its size. The other quantities are unchecked. No measured shift was compared for Nd. No measured shift was compared for P.", "limits": "There is no silicon channel, gate metal or fixed charge, and the layer was put at the interface by hand. The potentials have no explicit long-range electrostatics. PET-MAD's energies favour large dipoles more than r²SCAN's do, so it probably exaggerates differences between layers. The slab's free faces can set its gap. The melt's height is fixed by an assumed volume for each oxide, which the added thickness mostly repeats.", "note": "This is one small glass. Its step scatters from glass to glass by 0.6 to 1.2 V, depending on the layer, so only the mean of many is a prediction. A state's shares are as our DFT code divides it among the atoms, and another division would give other shares.", "caution": "Some of these results are doubtful; see the notes after them.", "zero_of_the_shifts": "The blank only adds HfO₂ to HfO₂, which should shift nothing, yet its vacuum step lies 0.26 ± 0.05 V from that of the stack with no layer, for an unknown cause. So the zero of these shifts is unsure by about that much, and those from the blank were mostly more negative than the measured ones.", "threshold_shift_of_all_cells_V": {"mean": -0.519, "standard_error": 0.081, "cells": 128, "mean_from_the_stack_with_no_layer": -0.254}, "r2SCAN": {"vacuum_step_hafnia_less_silica_eV": -1.387, "slab_gap_eV": 4.277, "highest_filled_state_shares": {"O": 0.96, "Si": 0.0, "Hf": 0.02, "P": 0.01, "Nd": 0.01}, "lowest_empty_state_shares": {"O": 0.38, "Si": 0.0, "Hf": 0.62, "P": 0.0, "Nd": 0.0}, "threshold_shift_V": -0.303, "largest_force_left_eV_per_angstrom": 0.115, "dopants": {"Nd": {"effective_coordination_number": 5.13, "oxygen_bond_angstrom": 2.357, "share_of_its_oxygens_on_Si": 0.53, "share_of_its_oxygens_on_Hf": 0.29}, "P": {"effective_coordination_number": 3.97, "oxygen_bond_angstrom": 1.539, "share_of_its_oxygens_on_Si": 0.06, "share_of_its_oxygens_on_Hf": 0.62}}, "Si_O_Si_bridges": 43, "oxygens_on_one_Si": 11, "O_O_bonds": 0}, "structure_from_the_learned_potentials": {"cell_angstrom": [10.5, 10.5, 30.0], "elements": "O O O O O O O O O Si O O Si Si O Si Si Si O O O O O O O Si O O O O O Si O O O O O O O O O O Si Si Si O Si O O O Si O O O Si Si O O Si Si Si O Si O Si Si O O Si O Si Si O Hf O O O O O O O Hf Hf O O O Hf Hf O Hf O O O Hf Hf O Hf O O O Hf O O O O O O Hf O O O O Hf O O Hf O Hf Hf O O O O Hf O Hf O O O O O Hf O Hf Hf O Hf Hf O Hf O Hf O O P O O O O O P Nd O Nd O P O O O O P Nd O O O O O Nd", "tags": "100100010010101110101101110110001101111000110010000000101110111110110000222121121221112121122211111112121211212221111122122112111222221221222122111111111111111111111111", "positions_angstrom": [[2.49, 2.372, 10.52], [7.977, 2.748, 6.903], [0.426, 9.484, 7.485], [3.197, 9.864, 12.723], [2.584, 2.646, 5.775], [4.185, 0.449, 6.236], [9.515, 9.741, 5.298], [1.544, 5.705, 9.869], [2.039, 4.202, 7.802], [7.746, 1.691, 8.098], [2.407, 10.228, 10.069], [6.371, 1.012, 7.642], [2.883, 1.144, 9.472], [0.568, 9.525, 5.859], [6.188, 1.694, 11.73], [5.261, 4.922, 9.666], [2.007, 6.099, 11.372], [9.56, 9.828, 8.273], [6.669, 10.417, 10.017], [1.297, 8.131, 5.361], [8.31, 6.075, 10.252], [4.53, 1.238, 9.487], [8.597, 4.931, 5.661], [9.389, 8.13, 12.162], [7.334, 2.256, 9.574], [3.48, 3.325, 11.461], [0.085, 3.268, 6.273], [0.253, 7.704, 14.495], [7.196, 6.819, 12.537], [8.351, 9.051, 7.517], [9.152, 0.88, 8.103], [5.559, 10.349, 6.894], [3.956, 2.756, 12.872], [0.703, 6.166, 12.341], [2.138, 6.81, 7.537], [4.518, 9.15, 10.765], [9.743, 9.381, 9.811], [6.728, 7.987, 9.964], [1.57, 7.092, 18.872], [9.245, 4.48, 8.245], [2.243, 1.184, 7.928], [7.773, 6.522, 7.612], [10.135, 7.072, 13.127], [6.987, 6.766, 10.955], [9.147, 3.828, 6.737], [1.614, 5.299, 5.478], [7.603, 5.436, 13.32], [8.038, 7.598, 5.276], [1.598, 0.23, 5.526], [6.657, 4.666, 8.872], [1.607, 3.85, 6.283], [4.051, 5.562, 8.795], [10.165, 6.702, 6.641], [6.602, 9.758, 5.755], [6.004, 1.398, 10.165], [1.216, 6.734, 6.202], [0.748, 5.835, 16.896], [6.457, 4.981, 14.308], [5.684, 9.172, 9.678], [2.69, 1.112, 6.358], [7.272, 4.188, 17.145], [2.862, 7.446, 11.27], [10.128, 9.399, 11.39], [5.622, 5.9, 10.879], [2.869, 9.131, 11.264], [8.066, 5.465, 8.793], [4.731, 3.585, 10.399], [9.751, 0.278, 12.092], [8.619, 6.443, 6.24], [5.19, 9.317, 8.126], [2.451, 5.576, 8.55], [8.099, 9.102, 5.906], [5.45, 4.077, 22.907], [3.98, 7.578, 24.294], [2.684, 2.331, 24.669], [3.955, 9.447, 21.122], [5.127, 9.328, 24.72], [6.753, 5.772, 21.074], [9.194, 5.844, 20.24], [7.979, 4.079, 22.717], [7.288, 3.843, 18.772], [6.566, 5.828, 23.198], [1.316, 2.331, 23.194], [1.527, 2.304, 21.041], [6.831, 9.21, 21.086], [5.673, 9.684, 17.583], [1.317, 9.33, 23.192], [9.653, 6.558, 15.999], [10.378, 2.328, 24.721], [5.461, 2.735, 19.426], [8.199, 4.272, 12.413], [2.685, 9.332, 24.667], [2.683, 5.834, 24.668], [3.98, 0.578, 24.297], [8.32, 4.047, 20.611], [3.16, 5.818, 17.38], [2.657, 3.969, 20.559], [7.56, 2.83, 16.283], [8.406, 5.238, 16.753], [3.942, 2.23, 20.588], [4.126, 0.493, 17.001], [2.73, 7.58, 22.71], [3.542, 10.433, 18.888], [5.125, 5.827, 24.72], [1.615, 4.519, 18.859], [7.934, 5.831, 24.674], [5.769, 4.727, 16.95], [4.992, 6.182, 18.19], [0.2, 4.08, 22.908], [4.752, 2.201, 17.719], [0.201, 7.58, 22.907], [10.378, 9.33, 24.72], [9.231, 7.579, 24.3], [3.292, 1.075, 15.023], [8.89, 8.141, 16.694], [5.287, 9.349, 19.642], [1.969, 5.839, 21.147], [7.688, 9.329, 17.662], [3.979, 4.077, 24.298], [7.98, 0.579, 22.715], [8.68, 9.789, 19.287], [7.936, 2.331, 24.675], [7.981, 7.578, 22.716], [2.678, 0.55, 20.635], [9.205, 2.303, 20.338], [6.567, 2.33, 23.2], [1.401, 9.383, 20.985], [6.79, 2.566, 21.106], [4.432, 4.596, 19.546], [2.73, 0.58, 22.711], [5.452, 0.58, 22.908], [9.232, 0.578, 24.298], [0.201, 0.579, 22.904], [1.315, 5.831, 23.194], [2.549, 7.743, 20.611], [5.126, 2.328, 24.724], [6.568, 9.329, 23.197], [8.004, 0.733, 20.575], [5.454, 7.578, 22.906], [9.23, 4.079, 24.301], [7.936, 9.332, 24.672], [7.871, 7.271, 20.569], [2.727, 4.08, 22.713], [10.377, 5.83, 24.722], [7.285, 1.445, 15.641], [9.05, 6.086, 14.004], [2.879, 4.812, 11.886], [5.129, 7.297, 16.479], [5.422, 8.895, 14.545], [4.208, 7.538, 19.463], [2.07, 1.946, 15.619], [5.051, 0.539, 13.396], [6.773, 7.648, 18.863], [8.482, 2.142, 12.044], [8.064, 0.434, 16.474], [4.417, 8.063, 15.324], [0.846, 1.462, 14.837], [3.687, 6.995, 14.481], [1.156, 9.06, 11.808], [3.341, 9.053, 15.914], [1.761, 5.814, 18.05], [1.531, 9.76, 14.245], [5.788, 1.122, 15.648], [2.387, 3.42, 15.497], [6.322, 0.748, 19.501], [7.678, 1.473, 14.178], [2.12, 1.361, 17.048], [4.242, 4.708, 14.73]]}, "structure_after_r2SCAN": {"cell_angstrom": [10.5, 10.5, 30.0], "elements": "O O O O O O O O O Si O O Si Si O Si Si Si O O O O O O O Si O O O O O Si O O O O O O O O O O Si Si Si O Si O O O Si O O O Si Si O O Si Si Si O Si O Si Si O O Si O Si Si O Hf O O O O O O O Hf Hf O O O Hf Hf O Hf O O O Hf Hf O Hf O O O Hf O O O O O O Hf O O O O Hf O O Hf O Hf Hf O O O O Hf O Hf O O O O O Hf O Hf Hf O Hf Hf O Hf O Hf O O P O O O O O P Nd O Nd O P O O O O P Nd O O O O O Nd", "tags": "100100010010101110101101110110001101111000110010000000101110111110110000222121121221112121122211111112121211212221111122122112111222221221222122111111111111111111111111", "positions_angstrom": [[2.484, 2.419, 10.546], [7.977, 2.748, 6.903], [0.426, 9.484, 7.485], [3.191, 9.958, 12.73], [2.584, 2.646, 5.775], [4.185, 0.449, 6.236], [9.515, 9.741, 5.298], [1.536, 5.729, 9.867], [2.039, 4.202, 7.802], [7.746, 1.691, 8.098], [2.369, 10.288, 10.092], [6.371, 1.012, 7.642], [2.868, 1.187, 9.48], [0.568, 9.525, 5.859], [6.103, 1.649, 11.736], [5.261, 4.93, 9.666], [1.949, 6.159, 11.377], [9.56, 9.828, 8.273], [6.642, 10.406, 10.01], [1.297, 8.131, 5.361], [8.306, 6.098, 10.244], [4.512, 1.274, 9.462], [8.597, 4.931, 5.661], [9.339, 8.188, 12.128], [7.313, 2.24, 9.588], [3.461, 3.4, 11.479], [0.085, 3.268, 6.273], [0.142, 7.898, 14.488], [7.153, 6.873, 12.53], [8.351, 9.051, 7.517], [9.152, 0.88, 8.103], [5.559, 10.349, 6.894], [3.952, 2.888, 12.911], [0.658, 6.242, 12.37], [2.138, 6.81, 7.537], [4.468, 9.162, 10.746], [9.764, 9.385, 9.803], [6.698, 7.987, 9.95], [1.316, 7.471, 18.865], [9.245, 4.48, 8.245], [2.243, 1.184, 7.928], [7.773, 6.522, 7.612], [10.085, 7.172, 13.136], [6.979, 6.782, 10.947], [9.147, 3.828, 6.737], [1.614, 5.299, 5.478], [7.564, 5.493, 13.322], [8.038, 7.598, 5.276], [1.598, 0.23, 5.526], [6.657, 4.666, 8.872], [1.607, 3.85, 6.283], [4.051, 5.562, 8.795], [10.165, 6.702, 6.641], [6.602, 9.758, 5.755], [5.979, 1.376, 10.16], [1.216, 6.734, 6.202], [0.546, 6.162, 16.899], [6.411, 5.041, 14.308], [5.65, 9.168, 9.684], [2.69, 1.112, 6.358], [6.996, 4.491, 17.138], [2.764, 7.53, 11.297], [10.07, 9.478, 11.392], [5.621, 5.906, 10.878], [2.838, 9.207, 11.289], [8.066, 5.465, 8.793], [4.712, 3.617, 10.421], [9.623, 0.357, 12.044], [8.619, 6.443, 6.24], [5.19, 9.317, 8.126], [2.451, 5.576, 8.55], [8.099, 9.102, 5.906], [5.118, 4.47, 22.936], [3.649, 7.971, 24.323], [2.353, 2.724, 24.698], [3.618, 9.846, 21.155], [4.795, 9.72, 24.749], [6.431, 6.167, 21.103], [8.886, 6.193, 20.319], [7.648, 4.472, 22.746], [6.955, 4.24, 18.79], [6.235, 6.22, 23.227], [0.984, 2.724, 23.223], [1.199, 2.7, 21.07], [6.498, 9.582, 21.124], [5.385, 10.041, 17.663], [0.986, 9.722, 23.221], [9.439, 6.8, 15.99], [10.047, 2.72, 24.75], [5.131, 3.085, 19.435], [8.188, 4.35, 12.416], [2.354, 9.725, 24.696], [2.352, 6.227, 24.697], [3.649, 0.97, 24.326], [7.983, 4.403, 20.639], [2.957, 6.214, 17.434], [2.354, 4.35, 20.593], [7.309, 3.055, 16.412], [8.178, 5.485, 16.736], [3.6, 2.582, 20.579], [3.849, 0.794, 17.019], [2.399, 7.972, 22.739], [3.183, 10.762, 18.897], [4.794, 6.22, 24.749], [1.386, 4.898, 18.874], [7.603, 6.223, 24.702], [5.488, 5.029, 16.907], [4.786, 6.509, 18.271], [-0.132, 4.473, 22.937], [4.428, 2.51, 17.734], [-0.13, 7.973, 22.936], [10.047, 9.722, 24.749], [8.9, 7.972, 24.329], [3.096, 1.228, 14.978], [8.624, 8.357, 16.687], [4.954, 9.712, 19.694], [1.65, 6.229, 21.171], [7.377, 9.513, 17.652], [3.648, 4.47, 24.327], [7.649, 0.972, 22.744], [8.279, 10.097, 19.287], [7.605, 2.724, 24.704], [7.65, 7.971, 22.744], [2.33, 0.928, 20.644], [8.842, 2.65, 20.344], [6.236, 2.722, 23.229], [1.068, 9.753, 21.02], [6.448, 2.962, 21.134], [4.144, 4.946, 19.601], [2.398, 0.973, 22.74], [5.121, 0.972, 22.937], [8.901, 0.971, 24.327], [-0.13, 0.972, 22.933], [0.984, 6.224, 23.223], [2.236, 8.12, 20.621], [4.795, 2.721, 24.753], [6.237, 9.722, 23.226], [7.648, 1.076, 20.586], [5.123, 7.971, 22.936], [8.899, 4.472, 24.33], [7.604, 9.725, 24.702], [7.587, 7.637, 20.62], [2.396, 4.472, 22.742], [10.046, 6.222, 24.751], [7.044, 1.702, 15.706], [8.991, 6.191, 14.008], [2.842, 4.884, 11.895], [5.038, 7.664, 16.61], [5.342, 9.14, 14.61], [3.938, 7.866, 19.537], [1.867, 2.153, 15.467], [4.92, 0.723, 13.475], [6.495, 7.93, 18.903], [8.308, 2.175, 12.15], [7.781, 0.648, 16.51], [4.337, 8.277, 15.361], [0.693, 1.628, 14.641], [3.748, 7.107, 14.544], [1.102, 9.201, 11.879], [3.167, 9.226, 15.83], [1.547, 6.188, 18.058], [1.447, 9.926, 14.185], [5.533, 1.438, 15.664], [2.233, 3.612, 15.307], [5.946, 1.124, 19.587], [7.482, 1.722, 14.252], [1.838, 1.642, 16.923], [4.175, 4.85, 14.685]]}, "notes_on_the_results": {"known_limit": "Where our DFT code holds a lanthanide's 4f shell in the core, it uses pslibrary's PAW files with an added f projector. That projector was set by agreement with VASP, so a repeat in VASP isn't wholly independent. "}, "run_times": ["melt and quench of 2 cells with the learned potential PET-MAD, 64 runs (168 atoms): 2,090 to 5,038 s each on 4 vCPUs (AMD EPYC, Intel Xeon).", "r²SCAN relaxation in our DFT code, 128 runs (168 atoms): 156 to 801 s each on 16 vCPUs (AMD EPYC, Intel Xeon).", "HSE06 single point in our DFT code, 4 runs (168 atoms): 459 to 855 s each on 16 vCPUs (AMD EPYC, Intel Xeon)."]}